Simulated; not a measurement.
{"formula": "Ru2TaSi", "space_group": "I4/mmm", "property": "plasma frequency and Fermi velocity", "method": {"name": "r²SCAN", "program": "The DFT code and BoltzTraP2 26.3.1", "known_error": "In our tests on 28 metals, its plasma frequencies missed the measured ones by 13% in the median and were mostly too high, most of all in the magnets Fe and FeSn, at 1.7 and 2.6 times the measured."}, "notes": ["BoltzTraP2 interpolated the bands from 330 irreducible k-points. The sums over the Fermi surface are at 300 K, without spin–orbit coupling. The plasma frequency is Drude's, unscreened. All electrons are taken to have one mean free path λ, which isn't calculated. Correlations that make electrons heavier are left out."], "values": {"plasma_frequency_eV": 4.43, "rms_fermi_velocity_1e5_m_per_s": 5.39, "resistivity_times_mean_free_path_1e-16_ohm_m2": 13.6, "lowest_plasma_frequency_eV": 2.45, "highest_plasma_frequency_eV": 6.85, "resistivity_times_mean_free_path_along_best_axis_1e-16_ohm_m2": 5.59, "resistivity_times_mean_free_path_along_worst_axis_1e-16_ohm_m2": 48.6}, "structure": {"cell": {"a": 4.126, "c": 6.664}, "sites": [["Ru", "4d", 0, 0.5, 0.25], ["Ta", "2a", 0, 0, 0], ["Si", "2b", 0, 0, 0.5]], "relaxed_in": "r²SCAN", "starting_structure": "a calculated one from the Materials Project"}, "ground_state": {"method": "r²SCAN", "program": "dft", "energy_above_hull_meV_per_atom": 42, "magnetic_order": "none"}, "notes_on_the_results": {"notes": ["The plasma frequency is 2.45 eV in the ab plane and 6.85 along c, with a root mean square of 4.43. On their own k-mesh, these sums have 0.37 states per eV and atom at the Fermi level.", "The resistivity times λ is 48.6 × 10⁻¹⁶ Ω m² in the ab plane and 5.59 along c, with a harmonic mean of 13.6.", "The remaining notes are on the crystal's structure and ground state.", "The crystal's relaxation began in space group Fm-3m with 4 atoms in the primitive cell, and didn't keep that symmetry."]}, "run_times": {"this_property": ["r²SCAN single point with band energies, 3 runs (4 atoms, 800 k-points): from 7 s (bands at 126 k-points) to 18 s (bands at 320 k-points) on 4 vCPUs (Intel Xeon), summing to 34 s.", "BoltzTraP2, band interpolation and Boltzmann transport, 2 runs (4 atoms, 5 bands): 11 s (126 irreducible k-points) and 12 s (330 irreducible k-points) on 4 vCPUs (AMD EPYC).", "Together these used 3.8 vCPU-minutes."]}}